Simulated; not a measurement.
{"formula": "Ba3RhZn3", "space_group": "C2/m", "property": "relaxed structure and formation energy", "method": {"name": "r²SCAN", "program": "dft", "known_error": "On alloys and other crystals with few anions or none in our tests, it missed measured formation enthalpies by 0.05 eV per atom and volumes by 1.5% on average. Its competing phases and elements may have used any of our builds. Put on one zero, their energies agreed within 0.13 meV per atom in nine of ten, but about one magnetic run in fifty ended in another state."}, "notes": ["A learned potential took the relaxation's first steps, and DFT finished it. No distortion of lower symmetry was looked for, except any that an order of spins or orbitals brings, so the crystal may be unstable against one.", "The hull is built from a list of measured and predicted phases of these elements, in the same method. Most of those were relaxed by a learned potential and then loosely by DFT, which in a few left the potential's cell as it was.", "In our tests the cohesive energies of 22 transition metals missed by 0.4 eV per atom on average, and a compound carries its elements' errors in proportion.", "The states at the Fermi level are averaged over about 0.1 eV.", "A label such as Ba1 counts that element's sites, in the structure's order.", "The formation energy is relative to bcc Ba, fcc Rh and hcp Zn.", "Our list of phases has no other structure of this formula, so none was compared."], "structure": {"cell": {"a": 12.192, "b": 4.404, "c": 16.493, "beta": 106.47}, "sites": [["Ba", "4i", 0.0234, 0, 0.3947], ["Ba", "4i", 0.1022, 0, 0.922], ["Ba", "4i", 0.2582, 0, 0.2499], ["Rh", "4i", 0.2819, 0, 0.6159], ["Zn", "4i", 0.3001, 0, 0.4632], ["Zn", "4i", 0.396, 0, 0.9123], ["Zn", "4i", 0.4407, 0, 0.7576]], "relaxed_in": "r²SCAN", "before_relaxation": {"source": "a calculated one from the Alexandria database", "space_group": "C2/m", "cell": {"a": 12.221, "b": 4.496, "c": 16.604, "beta": 107.29}, "sites": [["Ba", "4i", 0.024, 0, 0.3938], ["Ba", "4i", 0.1038, 0, 0.921], ["Ba", "4i", 0.2555, 0, 0.2479], ["Rh", "4i", 0.2783, 0, 0.6151], ["Zn", "4i", 0.3046, 0, 0.4629], ["Zn", "4i", 0.3976, 0, 0.9155], ["Zn", "4i", 0.4437, 0, 0.7565]]}}, "values": {"formation_energy_eV_per_atom": -0.261, "energy_above_hull_meV_per_atom": 41, "cohesive_energy_eV_per_atom": 2.54, "band_gap_eV": 0.0, "states_at_fermi_level_per_eV_per_atom": 0.56, "unenhanced_sommerfeld_coefficient_mJ_per_K2_per_mol_of_atoms": 1.31, "density_g_per_cm3": 5.56, "volume_Å3_per_atom": 30.33, "magnetic_order": "none", "dimensions_of_bonding": 3, "is_polar": false, "nearest_neighbours_Å": {"Rh–Zn": 2.58, "Zn–Zn": 2.76, "Ba–Zn": 3.24}, "neighbours": {"Ba1": "7 Zn (5 at 3.24 to 3.48 and 2 at 3.91 Å), 4 Rh (2 at 3.28, 1 at 3.68 and 1 at 4.09 Å) and 3 Ba (1 at 3.68 and 2 at 4.08 Å)", "Ba2": "7 Zn at 3.31 to 3.63 Å and 8 Ba at 4.06 to 4.50 Å", "Ba3": "6 Zn at 3.25 to 3.71 Å, 2 Rh at 3.26 Å and 8 Ba at 4.08 to 4.50 Å", "Rh": "4 Zn (1 at 2.58, 1 at 2.59 and 2 at 2.61 Å) and 5 Ba (2 at 3.26, 2 at 3.28 and 1 at 3.68 Å)", "Zn1": "3 Rh (1 at 2.59 and 2 at 2.61 Å), 2 Zn at 2.94 Å and 6 Ba (4 at 3.24 to 3.48 and 2 at 3.91 Å)", "Zn2": "2 Zn at 2.76 and 3.26 Å and 7 Ba at 3.31 to 3.63 Å", "Zn3": "1 Rh at 2.58 Å, 1 Zn at 2.76 Å (Rh–Zn–Zn 123°) and 7 Ba at 3.25 to 3.71 Å"}, "lowest_mixture_of_other_formulas": [{"formula": "BaRhZn3", "space_group": "Imma", "share_of_atoms": 0.429, "formation_energy_eV_per_atom": -0.397, "structure_is_from": "OQMD"}, {"formula": "Ba2Zn", "space_group": "I4/mmm", "share_of_atoms": 0.343, "formation_energy_eV_per_atom": -0.149, "structure_is_from": "the Materials Project"}, {"formula": "Ba2RhZn", "space_group": "P6_3/mmc", "share_of_atoms": 0.229, "formation_energy_eV_per_atom": -0.351, "structure_is_from": "OQMD"}], "energy_above_that_mixture_meV_per_atom": 41}, "notes_on_the_results": {"notes": ["The relaxed crystal is itself among the listed phases, one from Alexandria.", "No lower state came from starting with parallel spins. The first, coarse run had moments, which died in the relaxation."]}, "run_times": {"relaxation_and_ground_state": ["The learned potential PET-MAD, first guess at the structure, which DFT may not use (14 atoms): 17 s on 4 vCPUs (AMD EPYC).", "r²SCAN single point, 2 runs (14 atoms): 16 s (90 k-points, light settings) and 35 s (25 k-points, spin-polarised) on 4 vCPUs (AMD EPYC).", "r²SCAN single point, 3 runs (14 atoms): from 15 s (225 k-points) to 20 s (90 k-points, spin-polarised, light settings) on 16 vCPUs, summing to 53 s.", "r²SCAN relaxation, 2 runs (14 atoms, 108 k-points, spin-polarised, 5 steps): 46 to 53 s each on 16 vCPUs (AMD EPYC).", "r²SCAN single point with band energies (14 atoms, 120 k-points, bands at 168 k-points): 28 s on 16 vCPUs (Intel Xeon).", "Together these used 53 vCPU-minutes."]}}